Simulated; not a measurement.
{"material": "amorphous Zn₆₂In₂₀Ga₁₃Sn₅ oxide", "family": "amorphous oxide semiconductors", "design": {"base": "Zn", "second": "In", "second_percent": 20, "third": "Ga", "third_percent": 13, "fourth": "Sn", "fourth_percent": 5}, "nominal_atomic_percent": {"Ga": 5.87, "In": 9.03, "O": 54.85, "Sn": 2.26, "Zn": 27.99}, "method": "One cell of this glass, which learned potentials quenched from the melt and DFT then relaxed. One cell's values scatter about the glass's. Springs kept the hot anions from pairing. So fast a quench leaves more disorder than a real glass has, and the composition may really crystallise or unmix. VASP then calculated the cells in r²SCAN+rVV10 at one k-point, without spin. A cell counts as relaxed if no force is over 0.15 eV/Å. A learned potential proposes how the ions follow a strain or a field, and directions in which it slides are pinned. That can leave one cell's modulus a fifth too high. The moduli are Voigt's averages, an upper bound. Neighbours are counted within 1.32 times the cation's usual distance to its three nearest anions, and their means are over the cations. The mean bond length averages each kind of bond's median. The formation energy is from the elements' crystals and molecules, whose runs had their own cutoff and k-meshes, with no correction. The electrons' responses are plain r²SCAN's. ε∞ is from our DFT code, by perturbation theory on a 3×3×3 mesh, with the cells as VASP had relaxed them. The ions' part of κ is VASP's, with Born charges from a finite field at one k-point. The spectrum is VASP's, of independent electrons on a 3×3×3 mesh, with the empty bands raised by HSE06's shift. Tauc's line is fitted where α is 30,000 to 200,000 per cm, and no gap is given where it ends well below the cells' lowest transitions. The index is at 633 nm, from our DFT code's ε∞, with that spectrum's dispersion.", "check_against_measurements": {"summary": "Against measurements on dense films and bulk glasses of oxides and oxynitrides, this method's mean error, and its root-mean-square error in a change, were: density 1% low and 5% (45 cases); Young's modulus 18% low and 21% (29 cases); index 1% high and 3% (34 cases); dielectric constant κ 3% low and 37% (76 cases); Tauc gap 13% low and 23% (31 cases, and 1 with no value). Over amorphous materials of all sorts, they were 1% high and 2% for 50 bond lengths, and 1% high and 13% for 53 coordination numbers. No formation energy or thermal conductivity was compared. Those cases had ε∞ from VASP's finite field at one k-point, so the index and κ with our DFT code's ε∞ haven't been compared with measurements.", "properties": {"density": {"bar": "met", "least_change_taken_as_resolved": "12%"}, "Young's modulus": {"bar": "missed, with an error in a change of 21% (23% among films), against a bar of 11% and 64% for predicting no change", "least_change_taken_as_resolved": "26%"}, "refractive index": {"bar": "missed, with an error in a change of 4.1% among films, against a bar of 3.5% and 19% for predicting no change", "least_change_taken_as_resolved": "7%"}, "dielectric constant κ": {"bar": "missed, with an error in a change of 37% (45% among films), against a bar of 15% and 90% for predicting no change", "least_change_taken_as_resolved": "57%"}, "mean bond length": {"bar": "missed, with an error in a change of 2.7% among films, against a bar of 2% and 22% for predicting no change", "least_change_taken_as_resolved": "4%"}, "mean coordination number": {"bar": "missed, with an error in a change of 13% (15% among films), against a bar of 10% and 69% for predicting no change", "least_change_taken_as_resolved": "17%"}}}, "atoms_in_the_cell": {"Ga": 6, "In": 8, "O": 55, "Sn": 3, "Zn": 28}, "density_g_per_cm3": 5.898, "youngs_modulus_gpa": 94.247, "mean_coordination": 4.667, "mean_bond_length_angstrom": 2.021, "formation_energy_ev_per_atom": -1.656, "static_dielectric_constant": 17.809, "refractive_index": 2.122, "bulk_modulus_gpa": 92.525, "shear_modulus_gpa": 35.425, "electronic_dielectric_constant": 4.244, "hse06_gap_between_levels_at_gamma_ev": 2.428, "failures": [], "structure_from_the_learned_potential": {"cubic_cell_side_angstrom": 10.778, "positions_angstrom": {"Ga": [[6.578, 4.398, 0.253], [10.239, 2.49, 4.943], [10.247, 1.391, 7.706], [7.67, 6.738, 6.204], [3.382, 10.576, 1.788], [6.963, 1.214, 9.234]], "In": [[5.228, 9.694, 4.104], [0.975, 5.024, 10.505], [4.62, 0.995, 7.219], [8.437, 9.208, 4.006], [7.357, 1.195, 5.389], [4.342, 2.532, 3.824], [0.499, 10.442, 2.298], [5.393, 6.47, 8.663]], "O": [[10.573, 4.262, 8.988], [6.022, 2.621, 10.153], [6.562, 2.018, 7.494], [3.728, 2.463, 5.878], [4.991, 4.542, 7.875], [8.03, 8.362, 2.062], [9.48, 7.181, 6.12], [1.344, 6.411, 4.089], [8.731, 2.469, 3.793], [1.982, 6.719, 9.871], [1.151, 8.249, 7.387], [3.669, 8.389, 4.674], [7.4, 4.935, 6.189], [2.244, 9.119, 1.942], [5.238, 7.908, 10.195], [0.463, 0.813, 9.304], [3.337, 1.989, 8.678], [6.219, 2.878, 4.743], [8.846, 1.686, 9.113], [0.817, 2.386, 6.799], [10.398, 8.935, 3.408], [10.47, 4.291, 5.266], [4.405, 5.296, 4.772], [2.689, 9.856, 9.844], [9.053, 9.55, 8.68], [4.862, 5.203, 10.525], [4.904, 10.691, 0.77], [10.689, 9.265, 0.4], [9.955, 0.915, 1.273], [5.825, 10.566, 8.653], [2.917, 10.61, 6.711], [2.608, 3.707, 3.311], [0.223, 10.649, 6.807], [7.467, 4.874, 9.406], [8.235, 3.611, 0.885], [6.746, 7.588, 4.75], [7.577, 0.169, 0.063], [5.27, 8.475, 2.274], [0.687, 1.333, 4.028], [9.106, 1.885, 6.297], [5.825, 10.545, 5.934], [8.423, 9.749, 6.015], [0.335, 3.875, 1.637], [10.63, 6.291, 1.173], [8.71, 5.611, 3.514], [3.942, 0.467, 3.432], [6.473, 5.8, 1.578], [6.849, 7.551, 7.604], [2.55, 3.593, 10.681], [3.169, 6.231, 1.892], [3.973, 7.355, 7.29], [1.997, 5.009, 6.913], [2.036, 1.024, 1.345], [5.1, 3.179, 1.95], [7.052, 10.693, 3.442]], "Sn": [[10.027, 8.925, 7.042], [4.868, 6.893, 1.071], [9.57, 10.734, 10.28]], "Zn": [[6.722, 9.716, 1.381], [2.03, 1.655, 10.212], [7.208, 6.794, 3.001], [4.24, 3.569, 9.463], [1.656, 8.438, 10.671], [9.384, 4.87, 1.851], [2.822, 8.719, 6.375], [2.501, 5.035, 4.973], [5.402, 1.683, 0.912], [6.898, 9.467, 7.381], [2.56, 3.182, 7.317], [8.647, 2.042, 1.96], [2.221, 6.62, 7.976], [3.535, 4.248, 1.496], [1.695, 0.869, 5.649], [2.567, 7.706, 3.239], [0.115, 4.368, 7.121], [7.795, 4.105, 4.441], [6.963, 3.892, 7.835], [8.967, 3.624, 9.765], [4.568, 9.681, 9.814], [1.695, 10.268, 8.275], [1.233, 5.411, 2.471], [5.184, 4.073, 6.005], [1.331, 2.474, 2.484], [9.833, 7.948, 1.578], [4.82, 6.976, 5.485], [10.279, 6.133, 4.651]]}}, "structure_relaxed_by_dft": {"cubic_cell_side_angstrom": 10.743, "positions_angstrom": {"Ga": [[6.497, 4.344, 0.321], [10.246, 2.446, 4.951], [10.23, 1.399, 7.679], [7.654, 6.733, 6.189], [3.375, 10.525, 1.77], [6.942, 1.222, 9.206]], "In": [[5.217, 9.66, 4.09], [0.957, 5.01, 10.459], [4.625, 0.997, 7.187], [8.398, 9.175, 3.975], [7.355, 1.188, 5.351], [4.356, 2.545, 3.794], [0.497, 10.408, 2.317], [5.442, 6.42, 8.662]], "O": [[10.493, 4.279, 8.951], [5.972, 2.61, 10.111], [6.544, 2.016, 7.455], [3.614, 2.363, 5.792], [4.963, 4.518, 7.825], [7.975, 8.323, 2.049], [9.461, 7.176, 6.105], [1.344, 6.379, 4.088], [8.719, 2.397, 3.791], [1.993, 6.692, 9.854], [1.149, 8.218, 7.386], [3.66, 8.36, 4.671], [7.352, 4.925, 6.19], [2.221, 9.078, 1.941], [5.258, 7.884, 10.173], [0.468, 0.829, 9.277], [3.325, 1.976, 8.62], [6.214, 2.874, 4.726], [8.816, 1.708, 9.103], [0.813, 2.413, 6.734], [10.355, 8.879, 3.397], [10.308, 4.287, 5.242], [4.414, 5.276, 4.72], [2.673, 9.832, 9.83], [9.012, 9.57, 8.639], [4.798, 5.187, 10.485], [4.896, 10.622, 0.748], [10.641, 9.24, 0.399], [9.938, 0.926, 1.292], [5.819, 10.533, 8.627], [2.948, 10.552, 6.717], [2.611, 3.687, 3.278], [0.254, 10.637, 6.76], [7.388, 4.892, 9.423], [8.164, 3.558, 0.919], [6.72, 7.593, 4.745], [7.555, 0.219, 0.116], [5.218, 8.436, 2.28], [0.725, 1.299, 4.008], [9.062, 1.899, 6.302], [5.821, 10.514, 5.902], [8.413, 9.746, 5.972], [0.322, 3.858, 1.618], [10.569, 6.259, 1.14], [8.674, 5.623, 3.497], [3.945, 0.475, 3.412], [6.384, 5.773, 1.601], [6.869, 7.539, 7.615], [2.521, 3.574, 10.62], [3.107, 6.201, 1.883], [4.001, 7.317, 7.296], [1.975, 5.004, 6.868], [2.036, 1.015, 1.332], [5.121, 3.178, 1.904], [7.036, 10.682, 3.397]], "Sn": [[10.011, 8.93, 7.01], [4.797, 6.874, 1.062], [9.547, 10.73, 10.261]], "Zn": [[6.674, 9.645, 1.344], [2.048, 1.633, 10.173], [7.139, 6.757, 3.002], [4.212, 3.557, 9.418], [1.64, 8.404, 10.65], [9.335, 4.82, 1.859], [2.828, 8.676, 6.38], [2.516, 4.999, 4.936], [5.435, 1.632, 0.924], [6.903, 9.45, 7.366], [2.569, 3.204, 7.281], [8.511, 1.933, 1.966], [2.239, 6.594, 7.959], [3.507, 4.216, 1.467], [1.865, 0.959, 5.596], [2.545, 7.686, 3.248], [0.08, 4.383, 7.083], [7.903, 4.074, 4.487], [6.956, 3.865, 7.852], [8.917, 3.634, 9.785], [4.546, 9.63, 9.746], [1.698, 10.252, 8.242], [1.205, 5.403, 2.453], [5.276, 4.119, 5.958], [1.311, 2.459, 2.455], [9.774, 7.908, 1.552], [4.802, 6.949, 5.487], [10.25, 6.154, 4.624]]}}, "run_times": ["r²SCAN response to a field in our DFT code, 4 runs (95 to 104 atoms): 27 to 31 s each on one H100."]}